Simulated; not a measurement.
{"formula": "Ho2ZrS5", "space_group": "Pnma", "property": "relaxed structure and formation energy", "method": {"name": "r²SCAN", "program": "our DFT code", "known_error": "On compounds of trivalent lanthanides with 4f in the core in our tests, it missed measured volumes by 1.5% and five formation enthalpies by 0.1 eV per atom on average. Its competing phases and elements may have used any of our builds. Put on one zero, their energies agreed within 0.13 meV per atom in nine of ten, but about one magnetic run in fifty ended in another state."}, "notes": ["A learned potential took the relaxation's first steps, and DFT finished it. No distortion of lower symmetry was looked for, except any that an order of spins or orbitals brings, so the crystal may be unstable against one.", "The hull is built from a list of measured and predicted phases of these elements, in the same method. Most of those were relaxed by a learned potential and then loosely by DFT, which in a few left the potential's cell as it was.", "A label such as S1 counts that element's sites, in the structure's order.", "Our list of phases has no other structure of this formula, so none was compared.", "Ho is calculated as trivalent, with its 4f electrons held in the core, so their moment and levels are left out. Its PAW file is pslibrary's, regenerated with an added f projector that was set by agreement with VASP.", "Holding 4f in the core leaves false steps in formation energy from one lanthanide to the next. The energy above the hull mostly cancels these steps. A frozen 4f shell overstates the lanthanides' contraction. In our r²SCAN tests against measured cells, insulators' volumes were typically 2% too large with Pr or Nd and 1 to 2% too small with Dy to Tm, against 0.5% too large with Y, La or Lu.", "The gap in r²SCAN is typically 20 to 30% too narrow, by our tests."], "values": {"formation_energy_eV_per_atom": -2.179, "energy_above_hull_meV_per_atom": 0, "band_gap_eV": 1.56, "gap_is_direct": true, "least_direct_gap_eV": 1.56, "density_g_per_cm3": 5.99, "volume_Å3_per_atom": 20.13, "magnetic_order_without_4f_moments": "none", "dimensions_of_bonding": 3, "is_polar": false, "nearest_neighbours_Å": {"Zr–S": 2.52, "Ho–S": 2.78}, "neighbours": {"Ho": "8 S at 2.78 to 2.97 Å", "Zr": "7 S at 2.52 to 2.72 Å", "S1": "1 Zr at 2.61 Å and 4 Ho (2 at 2.80 and 2 at 2.84 Å)", "S2": "1 Zr at 2.72 Å and 4 Ho (2 at 2.85 and 2 at 2.97 Å)", "S3": "1 Zr at 2.69 Å and 4 Ho (2 at 2.85 and 2 at 2.87 Å)", "S4": "2 Zr at 2.52 and 2.65 Å and 2 Ho at 2.78 and 2.80 Å"}, "shortest_distances_of_other_pairs_Å": {"Ho–Ho": 3.81}, "lowest_mixture_of_other_formulas": [{"formula": "Ho2S3", "space_group": "Ia-3", "share_of_atoms": 0.625, "formation_energy_eV_per_atom": -2.411, "structure_is_by_analogy": true}, {"formula": "ZrS2", "space_group": "P-3m1", "share_of_atoms": 0.375, "formation_energy_eV_per_atom": -1.793, "structure_is_from": "the Materials Project"}], "energy_above_that_mixture_meV_per_atom": 0}, "structure": {"cell": {"a": 11.565, "b": 7.702, "c": 7.233}, "sites": [["Ho", "8d", 0.1794, 0.0028, 0.0189], ["Zr", "4c", 0.4943, 0.25, 0.078], ["S", "4c", 0.2086, 0.25, 0.3068], ["S", "4c", 0.3184, 0.25, 0.8291], ["S", "4c", 0.4974, 0.25, 0.4502], ["S", "8d", 0.0962, 0.0369, 0.6596]], "relaxed_in": "r²SCAN", "before_relaxation": {"source": "a calculated one from the Materials Project", "space_group": "Pnma", "cell": {"a": 11.558, "b": 7.708, "c": 7.237}, "sites": [["Ho", "8d", 0.1794, 0.0029, 0.0196], ["Zr", "4c", 0.4942, 0.25, 0.0777], ["S", "4c", 0.2086, 0.25, 0.3079], ["S", "4c", 0.3181, 0.25, 0.8302], ["S", "4c", 0.4975, 0.25, 0.4499], ["S", "8d", 0.0958, 0.0368, 0.6604]]}}, "notes_on_the_results": {"notes": ["Through its 8 S, Ho shares faces with 4 Ho, edges with 1 Ho and 4 Zr, and corners with 6 Ho and 2 Zr. Through its 7 S, Zr shares edges with 8 Ho and 2 Zr, and corners with 4 Ho.", "The formation energy is relative to hcp Ho (taken without spin, though weak 5d moments would lower that metal by about 20 meV per atom in r²SCAN with 4f frozen), ω-Zr (lower in r²SCAN than its usual form) and orthorhombic S₈.", "The relaxed crystal is itself among the listed phases, one from the Materials Project, and the Materials Project or the COD lists a sample in its space group.", "No moments survive from a start with parallel spins.", "The band gap is direct, at Γ."]}, "run_times": {"relaxation_and_ground_state": ["The learned potential PET-OMat, first guess at the structure, which DFT may not use (32 atoms): 12 s on 4 vCPUs (Intel Xeon).", "Our DFT code, r²SCAN single point (32 atoms, 18 k-points, spin-polarised): 42 s on 4 vCPUs (AMD EPYC).", "Our DFT code, r²SCAN single point (32 atoms, 72 k-points): 19 s on 16 vCPUs (AMD EPYC).", "Our DFT code, r²SCAN relaxation (32 atoms, 18 k-points, 6 steps): 18 s on 16 vCPUs (AMD EPYC).", "Our DFT code, r²SCAN single point with band energies (32 atoms, 18 k-points, bands at 54 k-points): 25 s on 16 vCPUs (AMD EPYC).", "Our DFT code, r²SCAN single point with band energies (32 atoms, 18 k-points, bands at 4 k-points): 26 s on 4 vCPUs (AMD EPYC).", "Together these used 22 vCPU-minutes."]}}